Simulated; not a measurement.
{"formula": "Ba2Co(BO3)2", "space_group": "C2/m", "property": "refractive index and optical absorption", "method": {"name": "r²SCAN+U by independent particles, moved to HSE06's gap, without excitons, local fields, phonons or spin–orbit coupling", "program": "dft", "known_error": "We have no test on magnets, and in our tests on 54 other crystals with direct gaps over 1.2 eV, it missed the refractive index measured below the gap by 3% on average."}, "notes": ["In a magnet one shift for all transitions is crude, and those within an ion's own shell, which colour many such crystals, are missing.", "The onsets share the error of HSE06's gap. In our tests on 44 magnetic insulators of 3d metals, HSE06 missed the measured gap, mostly an edge of absorption, by 0.7 eV on average, and was usually too wide.", "The remaining notes are on the crystal's structure and ground state.", "In our tests on oxides, the gap in r²SCAN with a U missed measured ones by 0.5 eV on average, and was about as often too wide as too narrow.", "r²SCAN+U can choose the wrong magnetic order, or give one to a crystal that really has none."], "values": {"refractive_index_at_long_wavelengths": 1.78, "electronic_permittivity": 3.18, "refractive_index_at_589_nm": 1.81, "refractive_index_at_589_nm_by_polarisation": {"along a": 1.78, "at 14° from b": 1.82, "at 31° from c": 1.82}, "birefringence_at_long_wavelengths": 0.037, "birefringence_at_589_nm": 0.039, "abbe_number": 52, "onset_of_direct_absorption_at_1_per_μm_eV": 5.39, "onset_above_band_gap_eV": 0.7, "onset_of_direct_absorption_at_10_per_μm_eV": 5.93, "direct_absorption_at_589_nm_per_μm": 0, "efficiency_of_an_ideal_solar_cell_0.5_μm_thick_by_direct_absorption_percent": 0.0}, "structure": {"cell": {"a": 12.06, "b": 5.311, "c": 10.425, "beta": 118.07}, "sites": [["Ba", "4i", 0.0907, 0, 0.4031], ["Ba", "4i", 0.329, 0, 0.8512], ["Co", "4i", 0.3872, 0, 0.2014], ["B", "4i", 0.0914, 0, 0.9343], ["B", "4i", 0.3628, 0, 0.4255], ["O", "4i", 0.2047, 0, 0.0577], ["O", "4i", 0.3511, 0, 0.55], ["O", "8j", 0.034, 0.2263, 0.8705], ["O", "8j", 0.1334, 0.2793, 0.644]], "relaxed_in": "r²SCAN+U (U = 2.3 eV on Co)", "starting_structure": "a calculated one from the Open Quantum Materials Database"}, "ground_state": {"method": "r²SCAN+U", "program": "dft", "energy_above_hull_meV_per_atom": 0, "magnetic_order": "antiferromagnetic"}, "notes_on_the_results": {"notes": ["Every transition is moved up by 1.15 eV, which makes the least direct gap 4.71 eV, as in HSE06. That is also its band gap, to within 0.02 eV.", "The transition across r²SCAN+U's least direct gap is forbidden or nearly so: its Kane energy 2|p|²/m is under 0.01 eV. The first transition at that point whose mean Kane energy is 1 eV or more lies 2.61 eV higher.", "Direct absorption that is under 1 per μm, but can still matter in a thick piece, begins at the least direct gap of 4.71 eV.", "Some polarisation reaches 1 per μm at 4.73 eV, and each has done so by 5.47 eV. But they don't all reach it at once until 5.72 eV.", "Up to 12 eV, the mean ε₂, smoothed, has a peak of 4.0 at 10.5 eV."]}, "run_times": {"this_property": ["HSE06 single point with band energies (44 atoms, 12 k-points, bands at 2 k-points, spin-polarised): 8.6 min on 32 vCPUs (AMD EPYC).", "r²SCAN+U single point with independent-particle optics, 2 runs (44 atoms, 72 k-points, spin-polarised): 7.8 min (1 k-point for the optics, 134 empty bands) and 2.7 h (188 empty bands) on 16 vCPUs (Intel Xeon).", "Together these used 49 vCPU-hours."]}}